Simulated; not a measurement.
{"formula": "VMnCoAl", "space_group": "P4mm", "property": "magnetic moments under pressure", "method": {"name": "r²SCAN, from cells of slightly less and more volume with the shape and atoms relaxed, at 0 K", "program": "dft", "known_error": "In our tests of r²SCAN on three strongly magnetic metals, the net moment's fall with pressure was within 12% of the measured one in two of them, but three times too small in YFe₂, and in 29 crystals whose d ln m/d ln V was 1 or more, another meta-GGA found no magnetic order in half, and typically differed by a factor of two in the rest."}, "notes": ["The remaining notes are on the crystal's structure and ground state.", "r²SCAN puts the magnetic metals Cr, Fe and Co too low in energy beside many of their compounds, so one that has been made can seem unstable, most of all where that element is among its competing phases.", "r²SCAN can give a metal moments that are too large, or that the real one lacks, and can choose the wrong order."], "caution": "Some of these results are doubtful; see the notes after them.", "structure": {"cell": {"a": 2.878, "c": 5.675}, "sites": [["V", "1a", 0, 0, 0], ["Mn", "1b", 0.5, 0.5, 0.2234], ["Co", "1b", 0.5, 0.5, 0.7426], ["Al", "1a", 0, 0, 0.4917]], "relaxed_in": "r²SCAN", "starting_structure": "a calculated one from the Alexandria database"}, "values": {"log_moment_slope_with_log_volume": 12.9, "hydrostatic_bulk_modulus_GPa": 163}, "ground_state": {"method": "r²SCAN", "program": "dft", "energy_above_hull_meV_per_atom": 127, "magnetic_order": "ferrimagnetic"}, "notes_on_the_results": {"notes": ["With 2% less and more volume (steps of 0.02 in ln V), and the shape and atoms relaxed, in the same magnetic order, the pressure changes by +3.76 and −2.77 GPa, which is a bulk modulus of 163 GPa. Each 1% of volume changes a by 0.36% and c by 0.27%.", "The integral of the spin density's size, which is 0.51 μB per atom, changes by −20.34% when squeezed and by +31.34% when stretched, so d ln m/d ln V is 12.92. The net moment changes by +0.012 and −0.030 μB per formula unit.", "Its elastic constants give a hydrostatic bulk modulus of 154 GPa instead, so the modulus and any slopes are rough."]}, "run_times": {"this_property": ["r²SCAN relaxation in a fixed cell, 7 runs (4 atoms, 4,536 k-points, spin-polarised): from 26 s (2 steps) to 61 s (4 steps) on 16 vCPUs (Intel Xeon), summing to 5.2 min."]}}